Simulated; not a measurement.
{"series": "Adatoms on two layers of pseudomorphic Cu on Ru(0001)", "what_changes": "the adatom", "about": "These values are gathered from the members' own records, and the series may have further members that aren't given here. A pair of members is compared in the methods that have both. The methods disagree on it if two put it in opposite orders, each by more than any stated margin, and it's otherwise too close to tell if one is within that margin. Signs are counted likewise. A percentage is null where the mean size is within the margin. Agreement between methods doesn't show that they're right.", "quantities": [{"quantity": "barrier for hopping, in the easiest direction, in eV", "methods_and_checks": ["Plane-wave PAW in the DFT code. Sites and paths were searched on a learned potential that was corrected to each member's first method, and were converged in every semilocal one, while any hybrid's values are single points. A barrier for hopping is the highest saddle on the lowest route that was found from the adatom's lowest site to a copy of it, less that site's energy. On flat faces, mostly of metals, r²SCAN+rVV10's barriers have a median error of 26% against 87 measurements, which misses our mark of 20%. No strained, capped, alloyed or partly covered metal was among them."], "members": [{"member": "Co", "r²SCAN+rVV10": 0.077, "PBEsol": 0.134}, {"member": "Cu", "r²SCAN+rVV10": 0.036, "PBEsol": 0.04, "RPBE": 0.054}, {"member": "Mo", "note": "Its own record lists a doubt, and the adatom is only metastable on the surface. A rearranged structure has an adsorption energy of -3.30 eV in r²SCAN+rVV10.", "r²SCAN+rVV10": 0.013, "PBEsol": 0.258, "RPBE": 0.006}, {"member": "Ru", "note": "Its own record lists a doubt, and the adatom is only metastable on the surface. A rearranged structure has an adsorption energy of -4.43 eV in r²SCAN+rVV10.", "r²SCAN+rVV10": 0.255, "PBEsol": 0.392, "RPBE": 0.085}, {"member": "W", "note": "Its own record lists a doubt, and the adatom is only metastable on the surface. A rearranged structure has an adsorption energy of -4.95 eV in r²SCAN+rVV10.", "r²SCAN+rVV10": 0.349, "PBEsol": 0.551, "RPBE": 0.13}], "agreement": {"margin": 0.02, "all methods": {"on_each_member's_sign": {"agree": 4, "disagree": 0, "too_close_to_tell": 1}, "on_each_pair's_order": {"agree": 8, "disagree": 2}}, "PBEsol against r²SCAN+rVV10": {"on_each_member's_sign": {"agree": 4, "disagree": 0, "too_close_to_tell": 1}, "on_each_pair's_order": {"agree": 8, "disagree": 2}, "mean_difference": 0.129, "mean_absolute_difference_as_percent_of_the_mean_size": 88.4, "mean_absolute_difference_in_changes_between_members_as_percent_of_their_mean_size": 70.4}, "RPBE against r²SCAN+rVV10": {"on_each_member's_sign": {"agree": 3, "disagree": 0, "too_close_to_tell": 1}, "on_each_pair's_order": {"agree": 6, "disagree": 0}, "mean_difference": -0.0945, "mean_absolute_difference_as_percent_of_the_mean_size": 63.4, "mean_absolute_difference_in_changes_between_members_as_percent_of_their_mean_size": 71.2}}}, {"quantity": "barrier for exchange with a surface atom, in eV", "methods_and_checks": ["Plane-wave PAW in the DFT code. Sites and paths were searched on a learned potential that was corrected to each member's first method, and were converged in every semilocal one, while any hybrid's values are single points. In an exchange the adatom takes a surface atom's place, and that atom becomes the adatom. On flat faces, mostly of metals, r²SCAN+rVV10's barriers have a median error of 26% against 87 measurements, which misses our mark of 20%. No strained, capped, alloyed or partly covered metal was among them."], "members": [{"member": "Co", "r²SCAN+rVV10": 0.394, "PBEsol": 0.212, "RPBE": 0.569}, {"member": "Cu", "r²SCAN+rVV10": 0.407, "PBEsol": 0.452, "RPBE": 0.808}, {"member": "Mo", "note": "Its own record lists a doubt, and the adatom is only metastable on the surface. A rearranged structure has an adsorption energy of -3.30 eV in r²SCAN+rVV10.", "r²SCAN+rVV10": 0.448, "PBEsol": 0.246}, {"member": "Ru", "note": "Its own record lists a doubt, and the adatom is only metastable on the surface. A rearranged structure has an adsorption energy of -4.43 eV in r²SCAN+rVV10.", "r²SCAN+rVV10": 0.33, "PBEsol": 0.189, "RPBE": 0.353}, {"member": "W", "note": "Its own record lists a doubt, and the adatom is only metastable on the surface. A rearranged structure has an adsorption energy of -4.95 eV in r²SCAN+rVV10.", "r²SCAN+rVV10": 0.18, "PBEsol": 0.138, "RPBE": 0.238}], "agreement": {"margin": 0.02, "all methods": {"on_each_member's_sign": {"agree": 5, "disagree": 0}, "on_each_pair's_order": {"agree": 8, "disagree": 1, "too_close_to_tell": 1}}, "PBEsol against r²SCAN+rVV10": {"on_each_member's_sign": {"agree": 5, "disagree": 0}, "on_each_pair's_order": {"agree": 8, "disagree": 1, "too_close_to_tell": 1}, "mean_difference": -0.104, "mean_absolute_difference_as_percent_of_the_mean_size": 34.8, "mean_absolute_difference_in_changes_between_members_as_percent_of_their_mean_size": 103.4}, "RPBE against r²SCAN+rVV10": {"on_each_member's_sign": {"agree": 4, "disagree": 0}, "on_each_pair's_order": {"agree": 5, "disagree": 0, "too_close_to_tell": 1}, "mean_difference": 0.164, "mean_absolute_difference_as_percent_of_the_mean_size": 50.1, "mean_absolute_difference_in_changes_between_members_as_percent_of_their_mean_size": 167.9}}}, {"quantity": "adsorption energy, in eV", "methods_and_checks": ["Plane-wave PAW in the DFT code. Sites and paths were searched on a learned potential that was corrected to each member's first method, and were converged in every semilocal one, while any hybrid's values are single points. An adsorption energy is from the clean slab and the free atom, and is negative where the atom binds. Against 26 measured adsorption energies of metal atoms, nearly all on metals, r²SCAN+rVV10's median error is 26% (0.53 eV; always guessing the measured median gives 15%), and it binds too strongly in 21. That misses our mark of 10%."], "members": [{"member": "Co", "r²SCAN+rVV10": -3.14, "PBEsol": -3.428, "RPBE": -2.342}, {"member": "Cu", "r²SCAN+rVV10": -3.109, "PBEsol": -3.062, "RPBE": -2.268}, {"member": "Mo", "note": "Its own record lists a doubt, and the adatom is only metastable on the surface. A rearranged structure has an adsorption energy of -3.30 eV in r²SCAN+rVV10.", "r²SCAN+rVV10": -2.438, "PBEsol": -3.084, "RPBE": -1.937}, {"member": "Ru", "note": "Its own record lists a doubt, and the adatom is only metastable on the surface. A rearranged structure has an adsorption energy of -4.43 eV in r²SCAN+rVV10.", "r²SCAN+rVV10": -3.746, "PBEsol": -4.419, "RPBE": -2.836}, {"member": "W", "note": "Its own record lists a doubt, and the adatom is only metastable on the surface. A rearranged structure has an adsorption energy of -4.95 eV in r²SCAN+rVV10.", "r²SCAN+rVV10": -3.525, "PBEsol": -4.284, "RPBE": -2.759}], "agreement": {"margin": 0.02, "all methods": {"on_each_member's_sign": {"agree": 5, "disagree": 0}, "on_each_pair's_order": {"agree": 9, "disagree": 1}}, "PBEsol against r²SCAN+rVV10": {"on_each_member's_sign": {"agree": 5, "disagree": 0}, "on_each_pair's_order": {"agree": 9, "disagree": 1}, "mean_difference": -0.464, "mean_absolute_difference_as_percent_of_the_mean_size": 15.1, "mean_absolute_difference_in_changes_between_members_as_percent_of_their_mean_size": 65.9}, "RPBE against r²SCAN+rVV10": {"on_each_member's_sign": {"agree": 5, "disagree": 0}, "on_each_pair's_order": {"agree": 10, "disagree": 0}, "mean_difference": 0.763, "mean_absolute_difference_as_percent_of_the_mean_size": 23.9, "mean_absolute_difference_in_changes_between_members_as_percent_of_their_mean_size": 29.5}}}]}